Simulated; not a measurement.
{"formula": "Eu5Sn2As6", "space_group": "Pbam", "property": "optical response and colour of a metal", "method": {"name": "r²SCAN+rVV10", "program": "dft", "known_error": "In our tests on 21 metals, its reflectance near 633 nm missed the measured one by 4 percentage points in the median, but by 19 to 28 in copper, TiN and AuAl₂, and in an earlier test by 38 in VN."}, "notes": ["The spectrum is that of independent particles, without local fields or spin–orbit coupling. The free electrons' damping isn't calculated, but taken as 0.1 eV. The transitions between bands are smeared by 0.1 eV, and their lifetimes, which would smooth peaks and dips, are left out.", "A reflectance is a flat surface's at normal incidence, and the colour is that of its mirror reflection in daylight. They and ε are means over polarisations. The film is free-standing and has that mean ε, and the sunlight is AM1.5G. The sphere is far smaller than the wavelength, and a value for a range is a mean over photon energy.", "These are the figures of the magnetic order that is given, and can change much with that order. The plasma energy and colour can be far off if the moments are false. r²SCAN+rVV10 misplaces the f levels of Eu, so the transitions from or to them are unreliable.", "The lowest plasmon is taken as the first energy at which ε₁ rises through zero with an ε₂ under 2, or under 5 if that zero is sharp. The strongest peak of energy loss can lie far higher. Over 8 eV ε₁ often grazes zero, so the plasmon can be many eV wide, and another zero could have counted. Its energy hasn't been tested against measurement.", "The remaining notes are on the crystal's structure and ground state.", "r²SCAN can make the volume of a compound of divalent Eu 5% too small."], "caution": "The crystal's structure or ground state is in some doubt; see the notes after the results.", "values": {"unscreened_plasma_energy_of_free_electrons_eV": 1.01, "least_unscreened_plasma_energy_over_polarisations_eV": 0.65, "polarisation_of_plasmon_and_onset": "along c", "lowest_plasmon_eV": 13.81, "interband_onset_eV": null, "reflectance_percent": {"450 nm": 38, "550 nm": 35, "633 nm": 35, "650 nm": 35}, "permittivity_at_633_nm": {"ε1": 11, "ε2": 7.9}, "interband_ε2": {"0.5 eV": 18, "0.75 eV": 17, "1 eV": 10, "1.25 eV": 7.0, "1.5 eV": 5.4, "2 eV": 7.8, "3 eV": 12, "5 eV": 9.8}, "colour_CIELAB": {"L*": 66, "a*": 1, "b*": -4, "C*": 4}, "sunlight_absorbed_by_an_opaque_piece_percent": 64, "daylight_through_a_10_nm_film_percent": 42, "width_of_hyperbolic_range_eV": 0.0, "absorption_of_a_small_sphere_in_water_um2_per_um3": {"400 to 700 nm": 8.8, "700 to 1350 nm": 5.3}, "mean_interband_ε2_from_800_to_2500_nm": 11}, "structure": {"cell": {"a": 12.089, "b": 13.735, "c": 4.205}, "sites": [["Eu", "2a", 0, 0, 0], ["Eu", "4g", 0.1253, 0.2448, 0], ["Eu", "4g", 0.1305, 0.566, 0], ["Sn", "4h", 0.2094, 0.8927, 0.5], ["As", "4g", 0.125, 0.7982, 0], ["As", "4h", 0.0733, 0.3963, 0.5], ["As", "4h", 0.1689, 0.0824, 0.5]], "relaxed_in": "r²SCAN+rVV10", "starting_structure": "a measured one from the Crystallography Open Database"}, "ground_state": {"method": "r²SCAN+rVV10", "program": "dft", "energy_above_hull_meV_per_atom": 0, "magnetic_order": "ferromagnetic"}, "notes_on_the_results": {"notes": ["The free electrons' plasma energy is 1.01 eV (0.7 along a, 0.7 along b and 1.5 along c). The plasmon is given for light polarised along c, where the crystal conducts best. That polarisation's ε₁ first rises through zero at 0.40 eV, but with an ε₂ of 20 that is too damped to count as a plasmon. The lowest zero that is sharp, or has little loss, is the plasmon at 13.81 eV.", "Up to 8 eV, the mean ε₂ of the transitions between bands has a local peak of 13 at 3.5 eV. For light polarised along c, the ε₂ of the transitions between bands is already over 1 at 0.3 eV, the lowest energy that is looked at, so no onset is given. A clear window, in which it stays under 1 just above the plasmon, is looked for only where the plasmon lies under 5 eV.", "At 633 nm, depending on the polarisation, it reflects 35% along a, 36% along b and 34% along c, a contrast of 3 points by the unrounded values.", "Between 0.5 and 5 eV, a small sphere of it in water absorbs with its most prominent peak at 1.15 eV, where its cross-section for each volume is 6.2 μm² per μm³ and ε is 4.7 + 7.6i for the polarisation that absorbs most. By 5 eV that cross-section has risen further, to 47. The sphere's plasmon needs ε₁ near −3.5 and a small ε₂.", "From 4.65 eV to 5.32 eV, ε₁ is negative for one polarisation and positive for another, and that is the widest of several such stretches. But to count as hyperbolic it has to be larger in size than ε₂ in both, and no such range is 0.05 eV wide. Within that stretch it comes nearest at 5.08 eV, where ε is 1.1 + 9.7i along a, −1.0 + 9.7i along b and 0.09 + 9.8i along c.", "The remaining notes are on the crystal's structure and ground state.", "r²SCAN puts europium's filled 4f states too high, which often closes a gap, and then makes its magnetic order unreliable. In that functional the crystal's electrons nearly fill whole bands, so the real one may well be a semiconductor.", "Spin–orbit coupling takes the ground state's density of states at the Fermi level from 0.22 to 0.50 per eV per atom.", "r²SCAN+rVV10 can choose the wrong magnetic order in a metal."]}, "run_times": {"this_property": ["r²SCAN+rVV10 single point with independent-particle optics (26 atoms, 144 k-points, 72-point k-mesh for the optics, 548 bands, k·p interpolation between the k-points, spin-polarised): 10 min on 16 vCPUs (Intel Xeon)."]}}